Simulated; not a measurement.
{"material": "In₀.₅Al₀.₅As₀.₃₁₂₅P₀.₆₈₇₅/Ge on MgS(110)", "family": "junctions between semiconductors of different families", "design": {"substrate": "MgS", "face": "110", "first": "In0.5Al0.5As0.3125P0.6875", "second": "Ge"}, "junction": "In₀.₅Al₀.₅As₀.₃₁₂₅P₀.₆₈₇₅/Ge on MgS(110)", "substrate": "MgS", "face": "110", "method": "VASP 6.6.1. Each layer is strained to the substrate's lattice and relaxed in r²SCAN+rVV10. Its band edges are HSE06's, plus the shift that spin–orbit coupling gives the valence edge in r²SCAN. A superlattice of the two, relaxed in r²SCAN, lines them up. An alloy's conduction edge is the centre of its lowest unfolded valley. In the first layer, high levels have a lower weight in that centre, which falls to nothing between 1.2 and 1.6 eV above the mean energy of the lower half of the valley's weight. In the first layer, the small cell gives only each valley's mean over its equivalent points, which is split as the same strain splits it in the parent crystals, by their HSE06 runs. A parent with no gap, or with no run under this sign of strain, takes a similar crystal's splitting. An alloy's valence edge comes from the centre of its cell's three top levels, split again by the standard three-band formula, with its parents' calculated splitting under this strain and the cell's own strength of spin–orbit coupling.", "check_against_measurements": {"summary": "Against 14 measured junctions between families, the barrier for holes missed by 0.38 eV on average and by up to 0.75. Ten have germanium or its tin alloy as one side, six of them from one laboratory, and all ten steps came out too large in size. Only two join a III–V to a II–VI, and both came out about 0.2 eV too small. The other two, with silicon and copper chloride, came out 0.6 eV too small, and silicon-rich layers were left out of these rules after that was seen. Ten were measured on (001), where the offset depends on the interface's make-up, and all were calculated on (110). Barriers for electrons missed by 0.34 on average, their changes were no better than predicting none, and the gaps weren't scored.", "properties": {"barrier for holes": {"bar": "missed, with values 0.38 eV off on average against a bar of 0.34, though its error in a change is 0.17 where predicting no change has 0.49", "least_change_taken_as_resolved": "0.65 eV"}}, "failed": {"barrier for electrons": "an error in a change of 0.34 eV, against a bar of 0.17 and 0.33 for predicting no change"}}, "limits": "The atoms are at rest and the interfaces abrupt. Each layer is taken as coherent and uniform, whether or not it could be grown so. This method's gaps are mostly too small, by up to about 0.3 eV in cubic III–V compounds, 0.5 in cubic II–VI ones and 0.9 in ZnO, so it can close a narrow gap that is really open. Real interfaces between families mix and dope each other, which is left out. Against the centre of the top levels in cells of 256 atoms, in r²SCAN without spin–orbit coupling, an alloy's valence edge was mostly within 0.04 eV, but up to 0.12 too low in alloys of very unlike anions, whose highest, partly localised level lay up to 0.18 above it. The small cell also mixes the valleys, so the conduction edge can lie 0.3 eV or more above the cell's lowest level, and is then uncertain by about 0.1. The check against measurements was made without the lower weight of high levels or the parents' splitting of the valleys, so it doesn't test those steps.", "definition": "A barrier is the step in energy that a carrier meets in passing from the first layer into the second, as the mean of the superlattice's two interfaces. For electrons it is the second layer's conduction edge less the first's, and for holes the first layer's valence edge less the second's.", "barriers_eV": {"HSE06": {"electrons": -0.186, "holes": -0.979}, "HSE06 with spin–orbit coupling": {"electrons": -0.186, "holes": -1.034}}, "alignment_as_calculated": "of type I, with both carriers in the second layer, though its smaller barrier is near enough to zero for the method's error to change the type", "first_layer": {"material": "In0.5Al0.5As0.3125P0.6875", "cell": "one special quasirandom structure of 32 atoms", "unstrained_a_by_Vegards_law_A": 5.737, "mean_strain_in_plane_percent": -1.57, "strain_along_growth_axis_percent": 0.86, "mean_tensile_stress_in_plane_GPa": -2.2, "mean_bond_lengths_A": {"Al–As": 2.431, "Al–P": 2.372, "In–As": 2.591, "In–P": 2.528}, "band_gap_eV": {"HSE06": 1.973, "HSE06 with spin–orbit coupling": 1.933}, "HSE06_valleys_above_conduction_edge_eV": {"X": [0.13, 0.13, 0.0], "Δ": [0.24, 0.24, 0.11], "Γ": [0.29], "L": [0.68, 0.68, 0.42, 0.42]}, "splitting_of_top_two_valence_bands_from_its_parents_under_this_strain_eV": 0.09, "small_cells_own_highest_level_above_the_valence_edge_eV": 0.07, "structure_before_relaxing": {"cell_A": [[7.986, 0.0, 0.0], [0.0, 11.294, 0.0], [0.0, 0.0, 8.191]], "symbols": ["In", "As", "Al", "As", "Al", "P", "In", "As", "In", "P", "In", "P", "In", "P", "In", "P", "Al", "P", "Al", "As", "Al", "P", "Al", "P", "In", "As", "Al", "P", "Al", "P", "In", "P"], "positions_A": [[0.0, 0.0, 1.024], [0.0, 1.412, 3.072], [1.997, 2.824, 3.072], [1.997, 4.235, 1.024], [0.0, 0.0, 5.119], [0.0, 1.412, 7.167], [1.997, 2.824, 7.167], [1.997, 4.235, 5.119], [0.0, 5.647, 1.024], [0.0, 7.059, 3.072], [1.997, 8.47, 3.072], [1.997, 9.882, 1.024], [0.0, 5.647, 5.119], [0.0, 7.059, 7.167], [1.997, 8.47, 7.167], [1.997, 9.882, 5.119], [3.993, 0.0, 1.024], [3.993, 1.412, 3.072], [5.99, 2.824, 3.072], [5.99, 4.235, 1.024], [3.993, 0.0, 5.119], [3.993, 1.412, 7.167], [5.99, 2.824, 7.167], [5.99, 4.235, 5.119], [3.993, 5.647, 1.024], [3.993, 7.059, 3.072], [5.99, 8.47, 3.072], [5.99, 9.882, 1.024], [3.993, 5.647, 5.119], [3.993, 7.059, 7.167], [5.99, 8.47, 7.167], [5.99, 9.882, 5.119]]}, "structure_after_relaxing": {"cell_A": [[7.986, 0.0, 0.0], [0.0, 11.294, 0.0], [0.0, 0.0, 8.183]], "symbols": ["In", "As", "Al", "As", "Al", "P", "In", "As", "In", "P", "In", "P", "In", "P", "In", "P", "Al", "P", "Al", "As", "Al", "P", "Al", "P", "In", "As", "Al", "P", "Al", "P", "In", "P"], "positions_A": [[-0.041, 0.038, 1.016], [-0.007, 1.48, 3.193], [2.075, 2.742, 3.104], [1.989, 4.107, 1.117], [-0.031, 0.013, 5.129], [-0.118, 1.366, 7.041], [2.025, 2.704, 7.119], [2.095, 4.228, 5.015], [-0.048, 5.681, 1.058], [-0.109, 7.199, 3.079], [1.998, 8.586, 3.105], [2.106, 9.993, 1.007], [-0.082, 5.645, 5.082], [-0.003, 7.084, 7.154], [2.041, 8.54, 7.119], [2.003, 10.101, 5.13], [4.032, 0.042, 1.049], [4.004, 1.358, 3.078], [5.911, 2.777, 3.141], [5.991, 3.982, 1.007], [4.026, 0.039, 5.09], [4.11, 1.254, 7.153], [5.955, 2.725, 7.082], [5.878, 4.106, 5.127], [4.033, 5.655, 1.009], [4.112, 7.077, 3.192], [5.997, 8.589, 3.096], [5.877, 9.88, 1.119], [4.067, 5.61, 5.136], [4.007, 6.973, 7.043], [5.954, 8.557, 7.125], [5.987, 9.987, 5.012]]}}, "second_layer": {"material": "Ge", "cell": "four atoms", "unstrained_a_by_Vegards_law_A": 5.65, "mean_strain_in_plane_percent": -0.05, "strain_along_growth_axis_percent": 0.03, "mean_tensile_stress_in_plane_GPa": -0.1, "mean_bond_lengths_A": {"Ge–Ge": 2.446}, "band_gap_eV": {"HSE06": 0.808, "HSE06 with spin–orbit coupling": 0.713}, "HSE06_valleys_above_conduction_edge_eV": {"L": [0.01, 0.01, 0.0, 0.0], "Γ": [0.09], "Δ": [0.24, 0.24, 0.23], "X": [0.44, 0.44, 0.43]}, "r2SCAN_splitting_of_top_two_valence_bands_eV": 0.003, "structure_before_relaxing": {"cell_A": [[3.993, 0.0, 0.0], [0.0, 5.647, 0.0], [0.0, 0.0, 3.996]], "symbols": ["Ge", "Ge", "Ge", "Ge"], "positions_A": [[0.0, 0.0, 0.999], [0.0, 1.412, 2.997], [1.997, 2.824, 2.997], [1.997, 4.235, 0.999]]}, "structure_after_relaxing": {"cell_A": [[3.993, 0.0, 0.0], [0.0, 5.647, 0.0], [0.0, 0.0, 3.996]], "symbols": ["Ge", "Ge", "Ge", "Ge"], "positions_A": [[0.0, 0.0, 0.999], [0.0, 1.412, 2.997], [1.997, 2.824, 2.997], [1.997, 4.235, 0.999]]}}, "superlattice_before_relaxing": {"cell_A": [[7.986, 0.0, 0.0], [0.0, 11.294, 0.0], [0.0, 0.0, 32.352]], "symbols": ["In", "As", "Al", "As", "Al", "P", "In", "As", "In", "P", "In", "P", "In", "P", "In", "P", "Al", "P", "Al", "As", "Al", "P", "Al", "P", "In", "As", "Al", "P", "Al", "P", "In", "P", "In", "As", "Al", "As", "Al", "P", "In", "As", "In", "P", "In", "P", "In", "P", "In", "P", "Al", "P", "Al", "As", "Al", "P", "Al", "P", "In", "As", "Al", "P", "Al", "P", "In", "P", "Ge", "Ge", "Ge", "Ge", "Ge", "Ge", "Ge", "Ge", "Ge", "Ge", "Ge", "Ge", "Ge", "Ge", "Ge", "Ge", "Ge", "Ge", "Ge", "Ge", "Ge", "Ge", "Ge", "Ge", "Ge", "Ge", "Ge", "Ge", "Ge", "Ge", "Ge", "Ge", "Ge", "Ge", "Ge", "Ge", "Ge", "Ge", "Ge", "Ge", "Ge", "Ge", "Ge", "Ge", "Ge", "Ge", "Ge", "Ge", "Ge", "Ge", "Ge", "Ge", "Ge", "Ge", "Ge", "Ge", "Ge", "Ge", "Ge", "Ge", "Ge", "Ge", "Ge", "Ge"], "positions_A": [[7.945, 0.038, 1.016], [7.979, 1.48, 3.193], [2.075, 2.742, 3.104], [1.989, 4.107, 1.117], [7.955, 0.013, 5.129], [7.868, 1.366, 7.041], [2.025, 2.704, 7.119], [2.095, 4.228, 5.015], [7.939, 5.681, 1.058], [7.877, 7.199, 3.079], [1.998, 8.586, 3.105], [2.106, 9.993, 1.007], [7.904, 5.645, 5.082], [7.983, 7.084, 7.154], [2.041, 8.54, 7.119], [2.003, 10.101, 5.13], [4.032, 0.042, 1.049], [4.004, 1.358, 3.078], [5.911, 2.777, 3.141], [5.991, 3.982, 1.007], [4.026, 0.039, 5.09], [4.11, 1.254, 7.153], [5.955, 2.725, 7.082], [5.878, 4.106, 5.127], [4.033, 5.655, 1.009], [4.112, 7.077, 3.192], [5.997, 8.589, 3.096], [5.877, 9.88, 1.119], [4.067, 5.61, 5.136], [4.007, 6.973, 7.043], [5.954, 8.557, 7.125], [5.987, 9.987, 5.012], [7.945, 0.038, 9.199], [7.979, 1.48, 11.376], [2.075, 2.742, 11.287], [1.989, 4.107, 9.3], [7.955, 0.013, 13.312], [7.868, 1.366, 15.224], [2.025, 2.704, 15.302], [2.095, 4.228, 13.198], [7.939, 5.681, 9.241], [7.877, 7.199, 11.262], [1.998, 8.586, 11.288], [2.106, 9.993, 9.19], [7.904, 5.645, 13.265], [7.983, 7.084, 15.337], [2.041, 8.54, 15.302], [2.003, 10.101, 13.313], [4.032, 0.042, 9.232], [4.004, 1.358, 11.261], [5.911, 2.777, 11.324], [5.991, 3.982, 9.19], [4.026, 0.039, 13.273], [4.11, 1.254, 15.336], [5.955, 2.725, 15.265], [5.878, 4.106, 13.31], [4.033, 5.655, 9.192], [4.112, 7.077, 11.375], [5.997, 8.589, 11.279], [5.877, 9.88, 9.302], [4.067, 5.61, 13.319], [4.007, 6.973, 15.226], [5.954, 8.557, 15.308], [5.987, 9.987, 13.195], [7.986, 0.0, 17.365], [7.986, 1.412, 19.363], [1.997, 2.824, 19.363], [1.997, 4.235, 17.365], [7.986, 0.0, 21.362], [7.986, 1.412, 23.36], [1.997, 2.824, 23.36], [1.997, 4.235, 21.362], [7.986, 0.0, 25.358], [7.986, 1.412, 27.356], [1.997, 2.824, 27.356], [1.997, 4.235, 25.358], [7.986, 0.0, 29.354], [7.986, 1.412, 31.353], [1.997, 2.824, 31.353], [1.997, 4.235, 29.354], [7.986, 5.647, 17.365], [7.986, 7.059, 19.363], [1.997, 8.47, 19.363], [1.997, 9.882, 17.365], [7.986, 5.647, 21.362], [7.986, 7.059, 23.36], [1.997, 8.47, 23.36], [1.997, 9.882, 21.362], [7.986, 5.647, 25.358], [7.986, 7.059, 27.356], [1.997, 8.47, 27.356], [1.997, 9.882, 25.358], [7.986, 5.647, 29.354], [7.986, 7.059, 31.353], [1.997, 8.47, 31.353], [1.997, 9.882, 29.354], [3.993, 0.0, 17.365], [3.993, 1.412, 19.363], [5.99, 2.824, 19.363], [5.99, 4.235, 17.365], [3.993, 0.0, 21.362], [3.993, 1.412, 23.36], [5.99, 2.824, 23.36], [5.99, 4.235, 21.362], [3.993, 0.0, 25.358], [3.993, 1.412, 27.356], [5.99, 2.824, 27.356], [5.99, 4.235, 25.358], [3.993, 0.0, 29.354], [3.993, 1.412, 31.353], [5.99, 2.824, 31.353], [5.99, 4.235, 29.354], [3.993, 5.647, 17.365], [3.993, 7.059, 19.363], [5.99, 8.47, 19.363], [5.99, 9.882, 17.365], [3.993, 5.647, 21.362], [3.993, 7.059, 23.36], [5.99, 8.47, 23.36], [5.99, 9.882, 21.362], [3.993, 5.647, 25.358], [3.993, 7.059, 27.356], [5.99, 8.47, 27.356], [5.99, 9.882, 25.358], [3.993, 5.647, 29.354], [3.993, 7.059, 31.353], [5.99, 8.47, 31.353], [5.99, 9.882, 29.354]]}, "superlattice_after_relaxing": {"cell_A": [[7.986, 0.0, 0.0], [0.0, 11.294, 0.0], [0.0, 0.0, 32.352]], "symbols": ["In", "As", "Al", "As", "Al", "P", "In", "As", "In", "P", "In", "P", "In", "P", "In", "P", "Al", "P", "Al", "As", "Al", "P", "Al", "P", "In", "As", "Al", "P", "Al", "P", "In", "P", "In", "As", "Al", "As", "Al", "P", "In", "As", "In", "P", "In", "P", "In", "P", "In", "P", "Al", "P", "Al", "As", "Al", "P", "Al", "P", "In", "As", "Al", "P", "Al", "P", "In", "P", "Ge", "Ge", "Ge", "Ge", "Ge", "Ge", "Ge", "Ge", "Ge", "Ge", "Ge", "Ge", "Ge", "Ge", "Ge", "Ge", "Ge", "Ge", "Ge", "Ge", "Ge", "Ge", "Ge", "Ge", "Ge", "Ge", "Ge", "Ge", "Ge", "Ge", "Ge", "Ge", "Ge", "Ge", "Ge", "Ge", "Ge", "Ge", "Ge", "Ge", "Ge", "Ge", "Ge", "Ge", "Ge", "Ge", "Ge", "Ge", "Ge", "Ge", "Ge", "Ge", "Ge", "Ge", "Ge", "Ge", "Ge", "Ge", "Ge", "Ge", "Ge", "Ge", "Ge", "Ge"], "positions_A": [[7.957, -0.038, 1.01], [7.978, 1.336, 3.23], [2.072, 2.591, 3.075], [1.993, 4.009, 1.092], [7.956, -0.118, 5.166], [7.87, 1.233, 7.077], [2.022, 2.583, 7.1], [2.096, 4.097, 4.979], [7.966, 5.646, 1.064], [7.879, 7.079, 3.14], [2.001, 8.448, 3.107], [2.088, 9.841, 0.972], [7.902, 5.504, 5.118], [7.981, 6.946, 7.183], [2.038, 8.404, 7.119], [2.0, 9.97, 5.131], [4.015, -0.077, 1.087], [4.0, 1.207, 3.124], [5.909, 2.628, 3.174], [5.987, 3.981, 1.124], [4.022, -0.094, 5.13], [4.106, 1.127, 7.175], [5.956, 2.589, 7.1], [5.874, 3.967, 5.151], [4.006, 5.632, 1.038], [4.117, 6.964, 3.269], [6.002, 8.464, 3.087], [5.895, 9.759, 1.074], [4.066, 5.476, 5.184], [4.004, 6.834, 7.09], [5.955, 8.42, 7.116], [5.986, 9.864, 5.007], [7.944, -0.095, 9.236], [7.978, 1.34, 11.424], [2.074, 2.595, 11.265], [1.985, 3.973, 9.289], [7.958, -0.118, 13.375], [7.884, 1.264, 15.315], [2.002, 2.705, 15.346], [2.095, 4.093, 13.151], [7.935, 5.553, 9.275], [7.875, 7.08, 11.291], [2.0, 8.461, 11.29], [2.102, 9.857, 9.188], [7.907, 5.491, 13.268], [7.98, 6.911, 15.362], [2.029, 8.407, 15.327], [2.0, 9.96, 13.323], [4.027, -0.098, 9.237], [4.001, 1.214, 11.259], [5.908, 2.629, 11.307], [5.989, 3.854, 9.197], [4.021, -0.093, 13.275], [4.089, 1.243, 15.278], [5.973, 2.686, 15.278], [5.881, 3.964, 13.269], [4.029, 5.527, 9.246], [4.116, 6.959, 11.428], [5.999, 8.473, 11.274], [5.875, 9.744, 9.29], [4.067, 5.46, 13.354], [4.008, 6.824, 15.284], [5.966, 8.435, 15.3], [5.989, 9.862, 13.185], [7.967, 0.086, 17.36], [7.984, 1.559, 19.324], [1.994, 2.97, 19.388], [1.994, 4.322, 17.374], [7.989, 0.125, 21.315], [7.987, 1.541, 23.315], [1.998, 2.953, 23.367], [1.996, 4.371, 21.38], [7.985, 0.141, 25.32], [7.986, 1.557, 27.31], [1.995, 2.972, 27.372], [1.998, 4.369, 25.361], [7.987, 0.133, 29.283], [7.983, 1.497, 31.28], [2.023, 2.844, 31.307], [2.004, 4.378, 29.387], [7.959, 5.69, 17.359], [7.981, 7.187, 19.316], [1.997, 8.605, 19.359], [2.004, 10.001, 17.366], [7.989, 5.788, 21.332], [7.986, 7.201, 23.336], [2.0, 8.61, 23.366], [1.998, 10.003, 21.362], [7.986, 5.779, 25.328], [7.988, 7.177, 27.333], [1.996, 8.595, 27.355], [1.997, 10.022, 25.364], [7.99, 5.8, 29.354], [7.99, 7.207, 31.351], [2.016, 8.599, 31.323], [2.002, 10.032, 29.337], [4.011, 0.096, 17.355], [3.997, 1.572, 19.322], [5.995, 2.974, 19.341], [5.991, 4.229, 17.246], [3.992, 0.129, 21.316], [3.994, 1.538, 23.329], [5.99, 2.956, 23.342], [5.992, 4.376, 21.344], [3.996, 0.143, 25.348], [3.995, 1.562, 27.349], [5.993, 2.974, 27.371], [5.99, 4.366, 25.35], [3.993, 0.145, 29.341], [4.002, 1.407, 31.428], [5.967, 2.847, 31.308], [5.984, 4.388, 29.39], [4.02, 5.681, 17.34], [3.998, 7.187, 19.296], [5.989, 8.599, 19.387], [5.981, 9.971, 17.388], [3.992, 5.784, 21.314], [3.995, 7.196, 23.32], [5.989, 8.612, 23.376], [5.989, 10.012, 21.374], [3.995, 5.779, 25.314], [3.994, 7.187, 27.311], [5.992, 8.593, 27.378], [5.991, 10.018, 25.379], [3.991, 5.798, 29.314], [3.991, 7.177, 31.316], [5.973, 8.589, 31.358], [5.985, 10.033, 29.367]]}, "run_times": ["r²SCAN+rVV10 relaxation of a strained layer in VASP, 2 runs (4 to 32 atoms): 59 to 1,219 s each on 16 vCPUs (AMD EPYC, Intel Xeon).", "r²SCAN and HSE06 levels of a strained layer in VASP, 2 runs (4 to 32 atoms): 213 to 868 s each on 16 vCPUs (AMD EPYC, Intel Xeon).", "r²SCAN levels of a strained layer, without and with spin–orbit coupling, in VASP, 2 runs (4 to 32 atoms): 56 to 480 s each on 16 vCPUs (AMD EPYC, Intel Xeon).", "r²SCAN relaxation of the superlattice in VASP (128 atoms): 2,161 s on 60 vCPUs (AMD EPYC)."]}